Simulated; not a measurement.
{"formula": "BaTi2O5", "space_group": "C2", "property": "relaxed structure and formation energy", "method": {"name": "r²SCAN", "program": "dft", "known_error": "On oxides and halides in our tests, it missed measured formation enthalpies by 0.07 eV per atom and volumes by 1% on average. Its competing phases and elements may have used one too. Put on one zero, their energies agreed within 0.13 meV per atom in nine of ten, but about one magnetic run in fifty ended in another state."}, "notes": ["A learned potential took the relaxation's first steps, and DFT finished it. No distortion of lower symmetry was looked for, except any that an order of spins or orbitals brings, so the crystal may be unstable against one.", "The hull is built from a list of measured and predicted phases of these elements, in the same method. Most of those were relaxed by a learned potential and then loosely by DFT, which in a few left the potential's cell as it was.", "In our tests the cohesive energies of 22 transition metals missed by 0.4 eV per atom on average, and a compound carries its elements' errors in proportion.", "A label such as Ba1 counts that element's sites, in the structure's order.", "The formation energy is relative to bcc Ba, ω-Ti (lower in r²SCAN than its usual form) and O₂ molecules.", "The gap in r²SCAN is typically 20 to 30% too narrow, by our tests."], "structure": {"cell": {"a": 16.902, "b": 3.926, "c": 9.475, "beta": 102.98}, "sites": [["Ba", "2a", 0, 0, 0], ["Ba", "4c", 0.1317, 0.9979, 0.4836], ["Ti", "4c", 0.0387, 0.4714, 0.7095], ["Ti", "4c", 0.1665, 0.5054, 0.1955], ["Ti", "4c", 0.2064, 0.5098, 0.8729], ["O", "2b", 0, 0.51, 0.5], ["O", "4c", 0.035, 0.0162, 0.7093], ["O", "4c", 0.0577, 0.5111, 0.2111], ["O", "4c", 0.1084, 0.5051, 0.9263], ["O", "4c", 0.1525, 0.5059, 0.6858], ["O", "4c", 0.1753, 0.0065, 0.1627], ["O", "4c", 0.2109, 0.5032, 0.3776], ["O", "4c", 0.2352, 0.0073, 0.8991]], "relaxed_in": "r²SCAN", "before_relaxation": {"source": "a measured one from the Crystallography Open Database", "space_group": "C2", "cell": {"a": 16.899, "b": 3.935, "c": 9.41, "beta": 103.1}, "sites": [["Ba", "2a", 0, 0, 0], ["Ba", "4c", 0.131, 0.9982, 0.4822], ["Ti", "4c", 0.0391, 0.4673, 0.7106], ["Ti", "4c", 0.1663, 0.507, 0.1942], ["Ti", "4c", 0.2071, 0.5101, 0.8726], ["O", "2b", 0, 0.5133, 0.5], ["O", "4c", 0.0355, 0.0193, 0.7097], ["O", "4c", 0.0577, 0.5173, 0.2119], ["O", "4c", 0.1089, 0.5073, 0.9279], ["O", "4c", 0.1527, 0.5103, 0.685], ["O", "4c", 0.1745, 0.0113, 0.1622], ["O", "4c", 0.2108, 0.5073, 0.3766], ["O", "4c", 0.2354, 0.0103, 0.8989]]}}, "values": {"formation_energy_eV_per_atom": -3.391, "energy_above_hull_meV_per_atom": 5, "cohesive_energy_eV_per_atom": 6.59, "band_gap_eV": 2.57, "gap_is_direct": false, "least_direct_gap_eV": 3.09, "density_g_per_cm3": 5.09, "volume_Å3_per_atom": 12.76, "magnetic_order": "none", "dimensions_of_bonding": 3, "is_polar": true, "nearest_neighbours_Å": {"Ti–O": 1.72, "Ba–O": 2.68}, "neighbours": {"Ba1": "12 O at 2.79 to 3.02 Å [BaO₁₂ cuboctahedron]", "Ba2": "12 O at 2.68 to 3.29 Å [BaO₁₂ cuboctahedron; 1 more O at 3.93 Å]", "Ti1 and Ti3": "6 O at 1.79 to 2.16 Å [TiO₆ octahedron, uneven bonds, angles 76 to 106°]", "Ti2": "6 O (5 at 1.72 to 2.06 and 1 at 2.52 Å) [TiO₆ octahedron, uneven bonds, angles 74 to 103°]", "O1": "2 Ti at 1.95 Å (171° apart) and 4 Ba (2 at 2.97 and 2 at 3.03 Å)", "O2": "2 Ti at 1.79 and 2.14 Å (176° apart) and 3 Ba (1 at 2.94, 1 at 2.97 and 1 at 2.99 Å)", "O3": "2 Ti at 1.88 and 1.95 Å (162° apart) and 4 Ba (2 at 2.79 to 2.85 and 2 at 3.23 to 3.29 Å)", "O4": "3 Ti (1 at 1.84, 1 at 2.13 and 1 at 2.52 Å, the nearest two 94° apart) and 2 Ba at 2.86 and 2.89 Å", "O5": "2 Ti at 1.80 and 1.99 Å (100° apart) and 2 Ba at 2.69 and 2.73 Å", "O6": "3 Ti (1 at 1.99, 1 at 2.00 and 1 at 2.10 Å) and 2 Ba at 3.02 and 3.29 Å", "O7": "1 Ti at 1.72 Å and 3 Ba (1 at 2.68, 1 at 2.69 and 1 at 2.71 Å)", "O8": "4 Ti at 2.01 to 2.16 Å"}, "shortest_distances_of_other_pairs_Å": {"Ti–Ti": 2.91, "Ba–Ti": 3.47, "Ba–Ba": 3.93}, "lowest_mixture_of_other_formulas": [{"formula": "Ba4Ti13O30", "space_group": "Cmce", "share_of_atoms": 0.653, "formation_energy_eV_per_atom": -3.389, "structure_is_from": "the Materials Project"}, {"formula": "BaTiO3", "space_group": "R3m", "share_of_atoms": 0.347, "formation_energy_eV_per_atom": -3.408, "structure_is_from": "the Materials Project"}], "energy_above_that_mixture_meV_per_atom": 5}, "measured": ["Measured at an unlisted temperature: a = 16.899 Å, b = 3.935 Å, c = 9.410 Å and β = 103.10° (Kimura et al., Acta Crystallographica C, 2003; COD 2013673). The relaxed volume is 0.5% larger. In the measured cell, the relaxed fractional coordinates put every atom within 0.03 Å of its measured place.", "The measured optical gap is about 3.4 eV, at an unstated temperature, from the optical absorption edge, on a single crystal, taken here to be of the form with space group C2 (Akishige, Japanese Journal of Applied Physics, 2005).", "Measured: density 5.2 g/cm³ (monoclinic, single crystal).", "Measured: volume 12.70 Å³/atom (293 K, diffraction)."], "notes_on_the_results": {"notes": ["Through its 12 O, Ba1 shares faces with 4 Ba and 8 Ti, and corners with 6 Ba and 6 Ti. Through its 12 O, Ba2 shares faces with 4 Ba and 6 Ti, edges with 2 Ba, and corners with 5 Ba and 4 Ti. Through its 6 O, Ti1 shares faces with 6 Ba, an edge with 1 Ti, and corners with 5 Ti (Ti–O–Ti 162 to 176°). Through its 6 O, Ti2 shares faces with 4 Ba, edges with 3 Ti, and corners with 1 Ba and 4 Ti (Ti–O–Ti 158 to 169°). Through its 6 O, Ti3 shares edges with 6 Ti, and corners with 6 Ba and 2 Ti (Ti–O–Ti 152°).", "Another structure of this formula, one from the Materials Project in space group Pnma, lies 4 meV per atom below the crystal, which counts as a tie, and its volume is about 8% larger.", "The relaxed crystal is itself among the listed phases, one from the Materials Project, and the Materials Project or the COD lists a sample in its space group.", "No moments survive from a start with parallel spins.", "The band gap is indirect, from the zone-boundary point k = (0.5, 0.5, −0.5) to the zone-boundary point k = (1, 0, −0.5). The least direct gap lies at the zone-boundary point k = (1, 0, −0.5). Here k is in the reciprocal axes of the conventional cell."]}, "run_times": {"relaxation_and_ground_state": ["The learned potential PET-MAD, first guess at the structure, which DFT may not use (24 atoms): 12 s on 4 vCPUs (Intel Xeon).", "r²SCAN single point (24 atoms, 36 k-points, spin-polarised): 30 s on 4 vCPUs (Intel Xeon 6975P-C).", "r²SCAN relaxation (24 atoms, 36 k-points, 8 steps): 24 s on 4 vCPUs (AMD EPYC 9R45).", "r²SCAN relaxation (24 atoms, 144 k-points, 2 steps): 4 s on one H100 GPU.", "r²SCAN single point with band energies (24 atoms, 36 k-points, bands at 62 k-points): 3 s on one H100 GPU.", "r²SCAN single point with band energies (24 atoms, 36 k-points, bands at 13 k-points): 28 s on 4 vCPUs (Intel Xeon 6975P-C).", "Together these used 6.3 vCPU-minutes and 7 s of an H100."]}}